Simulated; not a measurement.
{"formula": "CsV2O4(IO3)3", "space_group": "Ima2", "property": "refractive index and optical absorption", "method": {"name": "r²SCAN by independent particles, moved to HSE06's gap, without excitons, local fields, phonons or spin–orbit coupling", "program": "dft", "known_error": "In our tests on 54 crystals with direct gaps over 1.2 eV, it missed the refractive index measured below the gap by 3% on average, while Abbe numbers were about a quarter too high, and absorption near the edge was often only half the measured."}, "notes": ["If p, d or f levels of I form a band edge, spin–orbit coupling mixes them, which can brighten a weak or forbidden transition, though not one that parity forbids, and can shrink the spread between polarisations.", "The onsets share the error of HSE06's gap. In our tests on 25 oxides of early transition metals to which it gave 2 to 4 eV, HSE06 missed the measured gap, mostly an edge of absorption, by 0.4 eV on average, and was usually too wide.", "Coordinates of k are in the reciprocal axes of the conventional cell.", "The remaining notes are on the crystal's structure and ground state.", "The gap in r²SCAN is typically 20 to 30% too narrow, by our tests."], "structure": {"cell": {"a": 13.883, "b": 10.477, "c": 8.155}, "sites": [["Cs", "4b", 0.25, 0.1087, 0.0002], ["V", "8c", 0.129, 0.0169, 0.492], ["I", "4b", 0.25, 0.7312, 0.2198], ["I", "8c", 0.0075, 0.2446, 0.2661], ["O", "4a", 0, 0, 0.5299], ["O", "4b", 0.25, 0.5134, 0.9119], ["O", "4b", 0.25, 0.6718, 0.4256], ["O", "8c", 0.0198, 0.1662, 0.9524], ["O", "8c", 0.0979, 0.6454, 0.8082], ["O", "8c", 0.1041, 0.123, 0.3005], ["O", "8c", 0.1517, 0.1276, 0.6227], ["O", "8c", 0.1491, 0.6286, 0.1467]], "relaxed_in": "r²SCAN", "starting_structure": "a measured one from the Crystallography Open Database"}, "values": {"refractive_index_at_long_wavelengths": 2.17, "electronic_permittivity": 4.69, "refractive_index_at_589_nm": 2.3, "refractive_index_at_589_nm_by_polarisation": {"along a": 2.56, "along b": 2.15, "along c": 2.17}, "birefringence_at_long_wavelengths": 0.289, "birefringence_at_589_nm": 0.411, "abbe_number": null, "onset_of_direct_absorption_at_1_per_μm_eV": 2.74, "onset_above_band_gap_eV": 0.03, "onset_of_direct_absorption_at_10_per_μm_eV": 3.26, "direct_absorption_at_589_nm_per_μm": 0, "efficiency_of_an_ideal_solar_cell_0.5_μm_thick_by_direct_absorption_percent": 7.8}, "ground_state": {"method": "r²SCAN", "program": "dft", "energy_above_hull_meV_per_atom": 0, "magnetic_order": "none"}, "notes_on_the_results": {"notes": ["Every transition is moved up by 0.93 eV, which makes the least direct gap 2.71 eV, as in HSE06. That is also its band gap.", "The transition across r²SCAN's least direct gap, at a point near k = (0.83, 0, 0), is weak: its Kane energy 2|p|²/m is 0.12 eV, as a mean over polarisations (0.37 along a, 0.00 along b and 0.00 along c). The first transition at that point whose mean Kane energy is 1 eV or more lies 1.05 eV higher.", "Some polarisation reaches 1 per μm at 2.71 eV, and at 3.24 eV all of them do, a spread of 0.52 eV. By axis, it is first reached at 2.71 eV along a, 2.79 eV along b and 3.24 eV along c.", "Up to 10 eV, the mean ε₂, smoothed by 0.1 eV, has peaks of 3.0 at 3.5 eV and 4.9 at 7.1 eV.", "The mean index rises by 0.1416 from 656 to 486 nm, for an Abbe number of 9.2, which doesn't count, since the crystal absorbs at or near those wavelengths.", "Sunlight (AM1.5G) offers 3.9 mA/cm² above the band gap of 2.71 eV, of which a film 500 nm thick on a mirror, with no reflection at its front, absorbs 3.5. With only the radiative loss of a perfect absorber with that gap, a film's efficiency would be 7.8%."]}, "run_times": {"this_property": ["HSE06 single point with band energies (38 atoms, 3×3×3 k-mesh, bands at 7 k-points): 51 s on 32 vCPUs (AMD EPYC).", "r²SCAN single point with independent-particle optics (38 atoms, 32 k-points, 16-point k-mesh for the optics, 306 bands, k·p interpolation between the k-points): 4.1 min on 4 vCPUs (AMD EPYC).", "r²SCAN single point with independent-particle optics (38 atoms, 32 k-points, 1 k-point for the optics, 76 empty bands): 35 s on 16 vCPUs (AMD EPYC).", "Together these used 53 vCPU-minutes."]}}